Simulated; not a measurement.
{"formula": "CuI", "space_group": "F-43m", "property": "the elastic constants, and the bulk, shear and Young's moduli", "method": {"name": "small strains, starting from the crystal as relaxed in BLYP", "program": "our DFT code", "run_in": "BLYP", "as_run": ["Our DFT code strained the relaxed crystal, in BLYP."], "in_general": "The cell is strained slightly along each independent direction, its atoms are relaxed, and the elastic constants are read from the stresses, in the ground state's own method and magnetic order. The moduli are Hill's means for a dense polycrystal at 0 K. They say how a perfect crystal gives at first, and nothing of when it yields or breaks. Our DFT code, VASP or ABINIT gives the forces and stresses, and our own scripts fit the constants to them. Outside our DFT code they also relax the atoms, and they correct VASP's stress for its cutoff."}, "notes": ["Our DFT code strained the relaxed crystal, in BLYP."], "structure": {"cell": {"a": 6.251}, "sites": [["Cu", "4a", 0, 0, 0], ["I", "4c", 0.25, 0.25, 0.25]], "relaxed_in": "BLYP", "starting_structure": "a measured one from the Crystallography Open Database"}, "values": {"bulk_modulus_in_GPa": 30, "shear_modulus_in_GPa": 14, "Young's_modulus_in_GPa": 37}, "notes_on_the_results": {"notes": ["Elastic constants in GPa (atoms relaxed under strains of about 1%): C₁₁ = 41.4, C₁₂ = 24.7, C₄₄ = 19.9.", "A polycrystal, by Hill's mean: bulk modulus 30.3 GPa, shear modulus 14.1 GPa, Young's modulus 36.5 GPa, Poisson's ratio 0.30."]}, "run_times": {"this_calculation": ["Our DFT code, BLYP relaxation in a fixed cell for the elastic constants, 2 runs (2 atoms, 1,024 k-points, 3 steps): 15 s each on 4 vCPUs (Intel Xeon)."]}}